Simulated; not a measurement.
{"step": "Al(hfac)Cl2* → AlCl2* + hfac*", "abbreviations": {"hfac": "hexafluoroacetylacetonate, C5HO2F6"}, "face": "θ-CuAl₂(101)", "about": "Part of a network of reactions for the thermal atomic layer deposition of CuAl2 on itself. The slab was cut from the crystal at rev-vdW-DF2's lattice (a = 6.044, c = 4.870 Å), and is 6.3 Å thick, with its lowest 42% of atoms held and Al and Cu outermost. In rev-vdW-DF2 its surface energy is 20% above that of the lowest face that was tried, (001), at chemical potentials midway between those of the film's equilibria with its two neighbouring solids. In rev-vdW-DF2's tests of this slab with Cl, CO and an adatom, a finer k-mesh than the energies' moved an energy of adsorption by up to 0.03 eV (2.5%), a wider cell (where the site was the same) by 0.01 eV (1.1%), and more held layers by 0.11 eV (10.4%), where the percentages are of those energies' mean size. By rev-vdW-DF2's static energies this ending would take up more Al even at the film's Al-poor limit, so a lone fragment here binds to a face that would probably be partly covered. The film is taken to be this form of the crystal, though it may grow in another, or be amorphous.", "method": "Plane-wave PAW DFT in our DFT code. rev-vdW-DF2 made the structures and vibrations, from starts that learned potentials proposed, and r²SCAN+rVV10, optB88-vdW and RPBE are single points on those structures. optB88-vdW is close kin to rev-vdW-DF2, so their agreement shows little, and RPBE has no dispersion, so it binds large fragments too weakly. A star marks what is adsorbed. Each fragment is alone in its cell on a clean face, where a film that grows is crowded and rough. Energies are electronic, with no zero-point energy unless they say so. The slab is Al64Cu32, with its lowest 40 atoms held, in a cell of 1.88 nm² by 25 Å, with a dipole correction. Its k-mesh is 2×2 shifted for structures and 2×2 shifted for energies, which are extrapolated from a Gaussian smearing of 0.2 eV. Each energy had a search for lower electronic states. rev-vdW-DF2's also tested for a magnet, and the other methods have spin only where it found one. Wavenumbers are with the slab held still, so by the reduced mass the stretch of a bond to one of its atoms is too low, by up to about half where that atom is much the lighter. Reactants and products are each at their lowest found, and apart, from runs that aren't among those timed here. Free molecules and solids were relaxed in rev-vdW-DF2 too, in cells and meshes of their own, and each method has one cutoff for them and the slab. Atoms count as bonded within 1.22 times the sum of their covalent radii plus 0.1 Å, and hollows of different stacking aren't told apart.", "search": "The learned potential PET-MAD began 32 scans, and refined the lowest. Another learned potential climbed from 32 copies of the lowest tops. DFT tried 1 of the lowest paths, and a lower one may exist. Moves between sites and conformers are taken to be faster than the step. One calculator jumped between all these structures, which is the likely cause of any warning on its trajectory's energy.", "known_errors": ["Against 15 barriers of small molecules on Ru, Rh, Ir and NiAl, derived from measurements (three are those of functionals that match molecular beams, one of them RPBE), the mean absolute error was 0.41 eV (46% of the mean size) in rev-vdW-DF2, 0.50 (55%) in r²SCAN+rVV10, 0.35 (39%) in optB88-vdW and 0.16 (18%) in RPBE. On average rev-vdW-DF2 put the 7 from the gas 0.56 eV (77%) too low, the 5 splittings on the surface 0.29 eV (31%) too low and the 3 recombinations 0.28 eV (22%) too high. In rev-vdW-DF2, 29 differences between them of over 0.2 eV (0.87 on average) were 58% off, and 86% had the right sign. So rev-vdW-DF2 missed our pass mark (0.2 eV and 25%, with differences under 50% off and 85% right in sign). RPBE met it. Trends between faces are barely tested. No measured case had a halogen, a precursor or a large ligand, or was on Mo or a silicide.", "In all 26 whole reactions that were checked against tabulated enthalpies (of metal halides, carbonyls and RuO₄), all four methods put the way from the gaseous precursor to the film too far uphill, by a mean 1.6 to 1.9 eV a molecule (47% to 57% of the mean size). Their spread doesn't show this error, and how it's shared among the steps is unknown.", "A random 162 steps were searched again on PET-MAD alone, about three times as hard and from another seed. In rev-vdW-DF2 its top was over 0.1 eV lower (about 14% of a typical barrier) in 24, and that much higher in 11. Only 10 of the lower ones were converged saddles that lead to the products, and those were at most 0.5 eV lower.", "As a test of the program alone, VASP made r²SCAN+rVV10 single points on the same structures for 1099 steps of smaller fragments without spin. Its barriers differed from our DFT code's by a mean 0.004 eV (0.6% of their mean size), and by at most 0.03."], "outcome": "The top is a saddle that was converged on DFT's forces, with a negative curvature along its mode. DFT relaxations from its two sides gave the structures before and after it. Those could stop at 0.05 eV/Å, so either may be a shelf and no true minimum. It's the highest point of a path of several stages, not all of which DFT followed. The reactants are still whole on both sides of this saddle, so it only changes how they're bound. ", "top_above_the_reactants_eV": {"rev-vdW-DF2": 0.96, "r²SCAN+rVV10": 0.97, "optB88-vdW": 1.04, "RPBE": 1.01, "range": "0.08 eV, 8% of their mean size (0.08 eV without RPBE)"}, "top_above_the_free_molecule_eV": {"rev-vdW-DF2": -0.7, "r²SCAN+rVV10": -0.76, "optB88-vdW": -0.89, "RPBE": 1.16, "range": "2.05 eV, 234% of their mean size (0.19 eV without RPBE)", "signs": "differ, but only by RPBE's"}, "reaction_energy_eV": {"rev-vdW-DF2": 0.4, "r²SCAN+rVV10": 0.28, "optB88-vdW": 0.51, "RPBE": 0.71, "range": "0.43 eV, 91% of their mean size (0.23 eV without RPBE)", "signs": "agree"}, "rates": {"about": "By transition-state theory, at kT/h over the highest in free energy of the top and the two sides, with no tunnelling, diffusion or count of equivalent paths. Where two fragments meet, a constant is per site, and is to be multiplied by both coverages. The adsorbate's atoms vibrate harmonically on a rigid slab, with imaginary modes and those under 50 cm⁻¹ raised to that, which understates the entropy of what is loosely bound.", "°C": [200, 300, 400], "forward": {"rev-vdW-DF2_zero_point_change_to_the_top_eV": -0.04, "rev-vdW-DF2_prefactor_over_the_top_at_300_°C_per_s": "6.8e+12", "log10_rate_constant_per_s": {"rev-vdW-DF2": [3.0, 4.7, 6.0], "r²SCAN+rVV10": [2.8, 4.6, 5.9], "optB88-vdW": [2.1, 4.0, 5.4], "RPBE": [2.4, 4.3, 5.6], "range": [0.9, 0.7, 0.6], "range_without_RPBE": [0.9, 0.7, 0.6]}}, "backward": {"rev-vdW-DF2_zero_point_change_to_the_top_eV": 0.01, "rev-vdW-DF2_prefactor_over_the_top_at_300_°C_per_s": "4.7e+12", "log10_rate_constant_per_s": {"rev-vdW-DF2": [6.7, 7.7, 8.5], "r²SCAN+rVV10": [5.1, 6.5, 7.4], "optB88-vdW": [7.0, 8.0, 8.7], "RPBE": [9.4, 10.0, 10.4], "range": [4.3, 3.5, 3.0], "range_without_RPBE": [1.9, 1.5, 1.3]}}, "from_the_gas": {"about": "Of an ideal gas that is trapped at every collision, and then either leaves or takes this step, on 15 sites a nm².", "collisions_per_site_and_s_at_10_Pa": [4600.0, 4200.0, 3900.0], "log10_chance_per_collision": {"rev-vdW-DF2": [0.0, -0.1, -0.6], "r²SCAN+rVV10": [0.0, 0.0, -0.3], "optB88-vdW": [0.0, 0.0, 0.0], "RPBE": [-18.1, -15.9, -14.3], "range": [18.1, 15.9, 14.3], "range_without_RPBE": [0.0, 0.1, 0.6]}}}, "in_rev-vdW-DF2": {"apart": {"Al(hfac)Cl2*": "Cl to 1 Al; C to 1 Al; O to 1 Al", "AlCl2*": "Al to 1 Al and 1 Cu; Cl to 1 Al", "hfac*": "O to 1 Al; C to 1 Cu; C to 1 Al; O to 2 Al; F to 1 Al"}, "along_the_path": {"before": {"eV_against_the_top_on_the_structures_mesh": -0.91, "parting_Al1–O4_Å": 1.75, "bonded": "Cl to 1 Al; C to 1 Cu; O to 1 Al"}, "top": {"eV_against_the_top_on_the_structures_mesh": 0.0, "parting_Al1–O4_Å": 1.79, "bonded": "Al to 2 Al and 1 Cu; Cl to 1 Al; C to 1 Cu; O to 1 Al"}, "after": {"eV_against_the_top_on_the_structures_mesh": -0.44, "parting_Al1–O4_Å": 1.93, "bonded": "Al to 1 Al and 1 Cu; O to 1 Al (×2); C to 1 Cu"}}, "at_the_top": {"bonds_to_the_slab_Å": {"Al1–Cu(s)": [2.53], "Al1–Al(s)": [2.81, 3.09], "Cl3–Al(s)": [2.56], "C8–Cu(s)": [2.12], "O9–Al(s)": [1.78]}, "own_bonds_Å": {"Al1–Cl2": 2.11, "Al1–Cl3": 2.28, "Al1–O4": 1.79, "O4–C5": 1.34, "C5–C6": 1.36, "C6–C8": 1.47, "C8–O9": 1.4, "C8–C10": 1.53, "C10–F11": 1.35, "C10–F12": 1.37, "C10–F13": 1.36, "C5–C14": 1.51, "C14–F15": 1.37, "C14–F16": 1.35, "C14–F17": 1.36}, "bader_charge_e": -1.44, "bader_charges_e": {"Al1": 2.23, "Cl2": -0.8, "Cl3": -0.84, "O4": -1.37, "C5": 0.6, "C6": -0.03, "C8": 0.39, "O9": -1.29, "C10": 1.7, "F11": -0.61, "F12": -0.67, "F13": -0.65, "C14": 1.72, "F15": -0.65, "F16": -0.63, "F17": -0.62}, "work_function_eV": {"clean": 4.58, "with_it": 5.36}, "d_band_centre_of_the_bonded_atoms_when_clean_eV": -3.3, "largest_move_of_a_slab_atom_Å": 0.33, "wavenumbers_cm-1": "58i 32 33 35 50 55 59 66 76 86 95 111 129 137 167 201 210 234 265 292 308 331 352 356 377 476 480 501 518 535 576 604 628 651 678 713 767 833 870 970 1022 1034 1067 1077 1112 1159 1174 1237 1329 1572 3114", "structure_Å": "Al1 0.00 0.00 2.01; Cl2 -1.26 0.20 3.69; Cl3 1.50 1.72 2.02; O4 1.23 -1.30 1.95; C5 1.47 -2.49 2.52; C6 0.70 -3.60 2.40; H7 1.06 -4.51 2.88; C8 -0.61 -3.66 1.75; O9 -1.20 -2.41 1.48; C10 -1.59 -4.48 2.59; F11 -1.85 -3.89 3.78; F12 -2.80 -4.65 1.97; F13 -1.11 -5.73 2.86; C14 2.73 -2.49 3.36; F15 3.81 -2.01 2.67; F16 3.06 -3.72 3.81; F17 2.58 -1.68 4.44; Al(s) 1.65 0.95 -0.42; Cu(s) -0.90 0.56 -0.29; Al(s) -0.59 -1.80 -0.07; Cu(s) -0.35 -4.47 -0.18"}}, "notes": ["Whatever has over nine atoms other than H is in a wider cell than the rest. Each energy is taken against its own cell's clean slab.", "In RPBE the reactant lies above the free molecule at this structure, so that method's rates here mean little.", "No barrier was sought between the gas and its adsorbed state."], "doubts": ["Some of these results are doubtful; see the notes after them."], "notes_on_the_results": {"doubts": ["Al(hfac)Cl2* moves an atom of the slab by 0.76 Å, so it doesn't simply lie on the face as that was cut.", "hfac* moves an atom of the slab by 0.81 Å, so it doesn't simply lie on the face as that was cut."]}, "run_times": ["a search for a fragment's poses with the learned potential PET-MAD (113 atoms): 1,202 s on 16 vCPUs (AMD EPYC).", "a search for a step's saddles with the learned potential PET-MAD, 2 runs (113 atoms): 1,969 to 2,186 s each on 16 vCPUs (AMD EPYC, Intel Xeon).", "rev-vdW-DF2 search for a saddle and its ends in our DFT code, with the learned potential PET-MAD choosing the steps, 2 runs (113 atoms): 1,447 to 3,768 s each on 16 vCPUs (Intel Xeon).", "rev-vdW-DF2 relaxation of a slab in our DFT code (96 atoms): 142 s on 16 vCPUs (Intel Xeon).", "rev-vdW-DF2 single point on a slab in our DFT code, with a search for lower electronic states, 3 runs (96 to 113 atoms): 40 to 403 s each on 16 vCPUs (Intel Xeon).", "r²SCAN+rVV10 single point on a slab in our DFT code, with a search for lower electronic states, 2 runs (96 to 113 atoms): 136 to 181 s each on 16 vCPUs (AMD EPYC, Intel Xeon).", "optB88-vdW single point on a slab in our DFT code, with a search for lower electronic states, 2 runs (96 to 113 atoms): 31 to 143 s each on 16 vCPUs (AMD EPYC, Intel Xeon).", "RPBE single point on a slab in our DFT code, with a search for lower electronic states, 2 runs (96 to 113 atoms): 27 to 41 s each on 16 vCPUs (AMD EPYC).", "searches for saddles and their ends with a learned potential, and not DFT (113 atoms): 29 s on one shared H100.", "rev-vdW-DF2 force constants of an adsorbate by finite differences in our DFT code, 3 runs (113 atoms): 667 to 2,206 s each on 16 vCPUs (AMD EPYC, Intel Xeon)."]}